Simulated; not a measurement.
{"material": "amorphous Sn₅₅Ga₃₅In₁₀ oxide", "family": "amorphous oxide semiconductors", "design": {"base": "Sn", "second": "In", "second_percent": 10, "third": "Ga", "third_percent": 35, "fourth": null, "fourth_percent": 0}, "nominal_atomic_percent": {"Ga": 12.61, "In": 3.6, "O": 63.96, "Sn": 19.82}, "method": "The learned potential PET-MAD-S 1.6 cooled 6 melts of about 99 atoms (starting temperature 3100 to 3600 K) at 69 to 240 K/ps, with its pressure corrected to DFT's, to 45% of their starting temperature, and then to 300 K in a few ps. r²SCAN+rVV10 then relaxed each glass's atoms and volume at 0 K. Springs kept the hot anions from pairing. So fast a quench leaves more disorder than a real glass has, and the composition may really crystallise or unmix. VASP then calculated the cells in r²SCAN+rVV10 at one k-point, without spin. A cell counts as relaxed if no force is over 0.15 eV/Å. A learned potential proposes how the ions follow a strain or a field, and directions in which it slides are pinned. That can leave one cell's modulus a fifth too high. The moduli are Voigt's averages, an upper bound. Neighbours are counted within 1.32 times the cation's usual distance to its three nearest anions, and their means are over the cations. The mean bond length averages each kind of bond's median. The formation energy is from the elements' crystals and molecules, whose runs had their own cutoff and k-meshes, with no correction. The electrons' responses are plain r²SCAN's. ε∞ is from our DFT code, by perturbation theory on a 3×3×3 mesh, with the cells as VASP had relaxed them. The ions' part of κ is VASP's, with Born charges from a finite field at one k-point. The spectrum is VASP's, of independent electrons on a 3×3×3 mesh, with the empty bands raised by HSE06's shift. Tauc's line is fitted where α is 30,000 to 200,000 per cm, and no gap is given where it ends well below the cells' lowest transitions. The index is at 633 nm, from our DFT code's ε∞, with that spectrum's dispersion.", "check_against_measurements": {"summary": "Against measurements on dense films and bulk glasses of oxides and oxynitrides, this method's mean error, and its root-mean-square error in a change, were: density 1% low and 5% (45 cases); Young's modulus 18% low and 21% (29 cases); index 1% high and 3% (34 cases); dielectric constant κ 3% low and 37% (76 cases); Tauc gap 13% low and 23% (31 cases, and 1 with no value). Over amorphous materials of all sorts, they were 1% high and 2% for 50 bond lengths, and 1% high and 13% for 53 coordination numbers. No formation energy or thermal conductivity was compared. Those cases had ε∞ from VASP's finite field at one k-point, so the index and κ with our DFT code's ε∞ haven't been compared with measurements.", "properties": {"density": {"bar": "met", "least_change_taken_as_resolved": "12%"}, "Young's modulus": {"bar": "missed, with an error in a change of 21% (23% among films), against a bar of 11% and 64% for predicting no change", "least_change_taken_as_resolved": "26%"}, "refractive index": {"bar": "missed, with an error in a change of 4.1% among films, against a bar of 3.5% and 19% for predicting no change", "least_change_taken_as_resolved": "7%"}, "dielectric constant κ": {"bar": "missed, with an error in a change of 37% (45% among films), against a bar of 15% and 90% for predicting no change", "least_change_taken_as_resolved": "57%"}, "mean bond length": {"bar": "missed, with an error in a change of 2.7% among films, against a bar of 2% and 22% for predicting no change", "least_change_taken_as_resolved": "4%"}, "mean coordination number": {"bar": "missed, with an error in a change of 13% (15% among films), against a bar of 10% and 69% for predicting no change", "least_change_taken_as_resolved": "17%"}}}, "density_g_per_cm3": {"mean": 6.259, "standard_error": 0.027, "cells": 6}, "youngs_modulus_gpa": {"mean": 126.917, "standard_error": 2.727, "cells": 6}, "refractive_index": {"mean": 2.084, "standard_error": 0.007, "cells": 4}, "static_dielectric_constant": {"mean": 13.565, "standard_error": 0.503, "cells": 4}, "mean_coordination": {"mean": 5.505, "standard_error": 0.03, "cells": 6}, "mean_bond_length_angstrom": {"mean": 2.029, "standard_error": 0.002, "cells": 6}, "formation_energy_ev_per_atom": {"mean": -1.829, "standard_error": 0.002, "cells": 6}, "reuss_lower_bound_on_youngs_modulus_gpa": 117.26, "neighbours": {"Ga": {"O": {"number": 4.867, "median_distance_angstrom": 1.91}}, "In": {"O": {"number": 5.905, "median_distance_angstrom": 2.167}}, "O": {"Ga": {"number": 0.961, "median_distance_angstrom": 1.91}, "In": {"number": 0.326, "median_distance_angstrom": 2.167}, "Sn": {"number": 1.813, "median_distance_angstrom": 2.067}}, "Sn": {"O": {"number": 5.839, "median_distance_angstrom": 2.067}}}, "notes_on_the_results": {"remarks": ["1 of the 6 melts showed Bragg peaks at first, and ended amorphous only when cooled again, faster.", "HSE06's highest filled and lowest empty levels at Γ, which may be a defect's, lie 2.35, 2.45, 2.38, 2.61 eV apart in the cells. It puts the six levels on each side of the gap 1.13 eV further apart, on average, than r²SCAN does.", "No Tauc gap is given, since the fitted line ends below the cells' lowest transitions.", "The cells' own indices are 2.105, 2.074, 2.079, 2.079, and those cells' mean density is 6.257 g/cm³."]}, "run_times": ["r²SCAN response to a field in our DFT code, 4 runs (97 to 100 atoms): 26 to 33 s each on one H100."]}